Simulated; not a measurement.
{"formula": "ZrPd3Zn2", "space_group": "P4/mmm", "property": "orbital make-up of the electronic states", "method": {"name": "r²SCAN, with Löwdin's projections of the states", "program": "our DFT code", "known_error": "In our tests on 61 crystals, our DFT code and VASP agreed within 0.05 eV on a centre and 1 point on a share nine times in ten, but another choice of orbitals often changes a share by 10 to 60% of itself, and typically moves a centre by 0.1 eV, or by 0.3 for an early metal's d and 0.7 for a metal's p."}, "notes": ["Our DFT code projects the states on free atoms' orbitals, made orthogonal by Löwdin's method, and our own script averages over energy, so counts and shares are approximate.", "A shell's centre is the mean energy of the middle 80% of its filled states, over all its element's atoms, and its marks are the means around their 10% and 90% points. Its count includes its share of the bonds, so a formally empty shell has one too.", "In our tests against measurement (in arXiv:1505.05245 and arXiv:2007.11150), r²SCAN put the d states of Zn and Cd 1.6 to 3.2 eV too high.", "Energies are from the Fermi level, and states are counted down to −12 eV, or −17 for Zr 4d and Zn 3d. A shell may have gaps between its marks, so its centre is a mean and needn't be a level. Weight in a distant band can pull a mark far out, and the centre too.", "Densities of states are of both spins, and are converged to about 5%, except beside narrow peaks and in dips. Those at the Fermi level are averaged over about 0.1 eV, so beside a steep edge they take in its tail.", "The rest of the states lies in shells that aren't named, such as most elements' outer s, or in no orbital, as between the atoms. Most metals' empty p shells aren't projected on, so their neighbours' counts and shares take in part of that weight."], "caution": "The crystal's structure or ground state is in some doubt; see the notes after the results.", "structure": {"cell": {"a": 2.998, "c": 10.225}, "sites": [["Zr", "1a", 0, 0, 0], ["Pd", "1d", 0.5, 0.5, 0.5], ["Pd", "2h", 0.5, 0.5, 0.195], ["Zn", "2g", 0, 0, 0.3464]], "relaxed_in": "r²SCAN", "starting_structure": "a calculated one from the Alexandria database"}, "values": {"filled_shells": {"Zr 4d": {"electrons_per_atom": 3.0, "centre_eV": -2.14, "lower_mark_eV": -4.5, "upper_mark_eV": -0.3}, "Pd 4d": {"electrons_per_atom": 9.4, "centre_eV": -3.39, "lower_mark_eV": -5.1, "upper_mark_eV": -2.1}, "Zn 3d": {"electrons_per_atom": 10.0, "centre_eV": -7.42, "lower_mark_eV": -7.7, "upper_mark_eV": -6.6}}, "states_at_the_fermi_level_per_eV_per_atom": 0.38, "mean_states_per_eV_per_atom_in_ranges_from_the_fermi_level": {"−1.5 to 0 eV": 0.43, "−0.3 to 0 eV": 0.43, "0 to 0.3 eV": 0.4, "0 to 1.5 eV": 0.48}, "shares_at_the_fermi_level_percent": {"Zr 4d": 40, "Pd 4d": 26, "the rest": 33}, "states_at_the_fermi_level_per_eV_per_atom_of_its_element": {"Zr 4d": 0.93, "Pd 4d": 0.2, "Zn 3d": 0.005}}, "ground_state": {"method": "r²SCAN", "program": "our DFT code", "energy_above_hull_meV_per_atom": 58, "magnetic_order": "antiferromagnetic", "kind_of_order_is_decided_in_this_method": false}, "notes_on_the_results": {"notes": ["Within 1.5 eV of the Fermi level the density of states, per eV and atom and averaged over about 0.1 eV, is highest (0.58) at +1.10 eV. Within 1.5 eV of the Fermi level it is lowest (0.33) at −1.15 eV.", "The remaining notes are on the crystal's structure and ground state.", "The magnetic order is undecided, since the lowest states are too close to rank with confidence. DFT often gives a metal weak moments that the real one lacks, so this one's may not be real."]}, "run_times": {"this_property": ["Our DFT code, r²SCAN single point with density of states, 2 runs (12 atoms, 432 k-points, 1,936-point k-mesh for the density of states, spin-polarised): 40 to 46 s each on 16 vCPUs (AMD EPYC)."]}}